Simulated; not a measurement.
{"formula": "La2Zn4GaSi3", "space_group": "P-4m2", "property": "plasma frequency and Fermi velocity", "method": {"name": "r²SCAN", "program": "The DFT code and BoltzTraP2 26.3.1", "known_error": "In our tests on 28 metals, its plasma frequencies missed the measured ones by 13% in the median and were mostly too high, most of all in the magnets Fe and FeSn, at 1.7 and 2.6 times the measured."}, "notes": ["BoltzTraP2 interpolated the bands from 680 irreducible k-points. The sums over the Fermi surface are at 300 K, without spin–orbit coupling. The plasma frequency is Drude's, unscreened. All electrons are taken to have one mean free path λ, which isn't calculated. Correlations that make electrons heavier are left out."], "structure": {"cell": {"a": 4.303, "c": 10.185}, "sites": [["La", "2g", 0, 0.5, 0.252], ["Zn", "1a", 0, 0, 0], ["Zn", "1b", 0.5, 0.5, 0], ["Zn", "2g", 0, 0.5, 0.63], ["Ga", "1c", 0.5, 0.5, 0.5], ["Si", "1d", 0, 0, 0.5], ["Si", "2g", 0, 0.5, 0.8673]], "relaxed_in": "r²SCAN", "starting_structure": "a calculated one from the Alexandria database"}, "values": {"plasma_frequency_eV": 3.99, "rms_fermi_velocity_1e5_m_per_s": 7.53, "resistivity_times_mean_free_path_1e-16_ohm_m2": 24.8, "lowest_plasma_frequency_eV": 2.49, "highest_plasma_frequency_eV": 4.56, "resistivity_times_mean_free_path_along_best_axis_1e-16_ohm_m2": 19.9, "resistivity_times_mean_free_path_along_worst_axis_1e-16_ohm_m2": 48.7}, "ground_state": {"method": "r²SCAN", "program": "dft", "energy_above_hull_meV_per_atom": 25, "magnetic_order": "none"}, "notes_on_the_results": {"notes": ["The plasma frequency is 4.56 eV in the ab plane and 2.49 along c, with a root mean square of 3.99. On their own k-mesh, these sums have 0.20 states per eV and atom at the Fermi level.", "The resistivity times λ is 19.9 × 10⁻¹⁶ Ω m² in the ab plane and 48.7 along c, with a harmonic mean of 24.8."]}, "run_times": {"this_property": ["r²SCAN single point with band energies (10 atoms, 256 k-points, bands at 50 k-points): 21 s on 4 vCPUs (AMD EPYC).", "r²SCAN single point with band energies, 6 runs (10 atoms, 256 k-points): from 12 s (bands at 126 k-points) to 29 s (bands at 680 k-points) on 16 vCPUs (AMD EPYC), summing to 2.0 min.", "BoltzTraP2, band interpolation and Boltzmann transport, 4 runs (10 atoms): from 5 s (4 bands, 50 irreducible k-points) to 9 s (4 bands, 680 irreducible k-points) on 4 vCPUs (AMD EPYC), summing to 29 s.", "Together these used 36 vCPU-minutes."]}}